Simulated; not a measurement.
{"formula": "Tl3NdTm2Se6", "space_group": "C2/m", "property": "effective masses", "method": {"name": "r²SCAN+rVV10 without spin–orbit coupling or phonons, as the bare bands' conductivity masses, averaged over each edge's carriers at 300 K", "program": "Our DFT code and BoltzTraP2 26.3.1", "known_error": "We have no test with 4f electrons in the core, and in our tests against HSE06 with spin–orbit coupling, r²SCAN's mean masses were 8% off for the electrons of 12 semiconductors and 13% off for the holes of nine, which were mostly too light."}, "notes": ["A carrier's mass is the harmonic mean over directions.", "The distance to the next band is the least at one k-point, among the states within 0.1 eV of the edge.", "Spin–orbit coupling on its heavy atoms can change the masses markedly.", "Real 4f levels, which are left out, can lie within the gap, and then take the place of a band edge.", "Coordinates of k are in the reciprocal axes of the conventional cell.", "The remaining notes are on the crystal's structure and ground state.", "Nd and Tm are calculated as trivalent, with their 4f electrons held in the core, so those moments and levels are left out. Their PAW files are pslibrary's, regenerated with an added f projector that was set by agreement with VASP.", "Tm's empty 4f level may really lie below the conduction band, and narrow the gap.", "The gap in r²SCAN+rVV10 is typically 20 to 30% too narrow, by our tests.", "The ground state's values with spin–orbit coupling are our DFT code's without it, plus the changes that VASP finds in r²SCAN, since our DFT code can't add it with our PAW files that hold 4f electrons in the core."], "values": {"electron_mass_mₑ": 0.76, "electron_masses_by_direction_mₑ": {"at 2° from a": 0.49, "along b": 0.67, "at 2° from the normal to the ab plane": 2.3}, "electron_density_of_states_mass_mₑ": 3.4, "effective_density_of_conduction_states_at_300_K_per_cm3": 1.5e+20, "conduction_bottom_at": "near k = (0.55, 0.34, −0.45)", "distance_to_the_next_conduction_band_eV": 0.02, "hole_mass_mₑ": 0.28, "hole_masses_by_direction_mₑ": {"normal to the ab plane": 0.16, "along a": 0.44, "along b": 0.44}, "hole_density_of_states_mass_mₑ": 0.31, "effective_density_of_valence_states_at_300_K_per_cm3": 4.3e+18, "valence_top_at": "zone-boundary point k = (0, 0, 0.5)", "distance_to_the_next_valence_band_eV": 1.01}, "structure": {"cell": {"a": 7.179, "b": 12.425, "c": 8.051, "beta": 107.28}, "sites": [["Tl", "2a", 0, 0, 0], ["Tl", "4g", 0, 0.3367, 0], ["Nd", "2d", 0, 0.5, 0.5], ["Tm", "4h", 0, 0.167, 0.5], ["Se", "4i", 0.222, 0, 0.7039], ["Se", "8j", 0.2419, 0.3271, 0.7072]], "relaxed_in": "r²SCAN+rVV10", "starting_structure": "a calculated one from the Alexandria database"}, "ground_state": {"method": "r²SCAN+rVV10", "program": "our DFT code", "energy_above_hull_meV_per_atom": 4, "magnetic_order_without_4f_moments": "none"}, "run_times": {"this_property": ["Our DFT code, r²SCAN+rVV10 single point with band energies, 6 runs (12 atoms, 30 k-points): from 16 s (bands at 55 k-points) to 56 s (bands at 269 k-points) on 16 vCPUs, summing to 3.7 min.", "Our DFT code, r²SCAN+rVV10 single point with band energies (12 atoms, 30 k-points, bands at 1 k-point): 15 s on 4 vCPUs (Intel Xeon).", "BoltzTraP2, band interpolation and Boltzmann transport (12 atoms, 5 bands, 684 irreducible k-points): 26 s on 4 vCPUs (AMD EPYC).", "Together these used 61 vCPU-minutes."]}}